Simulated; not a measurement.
{"formula": "Li4YNp3S8", "space_group": "R-3m", "property": "band gap", "method": {"name": "HSE06, without phonons or spin–orbit coupling", "program": "dft", "known_error": "We have no test on such magnets, and in our tests on four magnetic dioxides of actinides HSE06 missed the measured gap by 0.3 eV on average."}, "notes": ["Whether the gap is direct is left open, since the calculated cell is nearly 4 copies of a smaller one, whose bands it folds together.", "HSE06 with spin–orbit coupling isn't set up here for magnets.", "Spin–orbit coupling, which is left out, splits a partly filled f shell, and may change this gap markedly.", "The remaining notes are on the crystal's structure and ground state.", "A partly filled 5f shell has several states in r²SCAN, and a calculation can end in one that is up to 0.1 eV per atom above the lowest, with another gap and another ranking of the magnetic orders.", "The ground state's moments on neptunium are the spins alone, without the orbital moments that spin–orbit coupling brings. The real moments on neptunium, and their order, may be quite different, or they may vanish.", "r²SCAN puts the filled 5f levels of neptunium too high and the empty ones too low, so the real gap may be much wider than r²SCAN's.", "The ground state's two gaps alone don't show whether spin–orbit coupling has inverted the bands.", "r²SCAN can choose the wrong magnetic order, or give one to a crystal that really has none."], "caution": "The crystal's structure or ground state is in some doubt; see the notes after the results.", "structure": {"cell": {"a": 8.005, "c": 18.507}, "sites": [["Li", "3a", 0, 0, 0], ["Li", "9e", 0.5, 0, 0], ["Y", "3b", 0, 0, 0.5], ["Np", "9d", 0.5, 0, 0.5], ["S", "6c", 0, 0, 0.2509], ["S", "18h", 0.1636, 0.8364, 0.5841]], "relaxed_in": "r²SCAN", "starting_structure": "a calculated one from the Alexandria database"}, "values": {"band_gap_eV": 1.0, "gap_type": null, "least_direct_gap_eV": null, "band_gap_with_spin_orbit_eV": null}, "ground_state": {"method": "r²SCAN", "program": "dft", "energy_above_hull_meV_per_atom": 25, "band_gap_eV": 0.31, "band_gap_with_spin_orbit_eV": 0.06, "magnetic_order": "ferromagnetic", "kind_of_order_is_decided_in_this_method": false}, "notes_on_the_results": {"notes": ["The remaining notes are on the crystal's structure and ground state.", "The magnetic order is undecided, since the lowest states are too close to rank with confidence.", "The gap depends on the order: in r²SCAN and on the same k-points, another state, with opposed spins and no net moment, has a gap that is 0.18 eV wider."]}, "run_times": {"this_property": ["HSE06 single point with band energies (16 atoms, 3×3×3 k-mesh, bands at 3 k-points, spin-polarised): 6.0 min on 16 vCPUs (Intel Xeon).", "PBEsol+U single point, 2 runs (16 atoms, 2×2×2 k-mesh, spin-polarised): 18 s to 1.8 min each on 4 vCPUs (Intel Xeon).", "PBEsol+U search for the lowest filling of the orbitals (16 atoms, 2×2×2 k-mesh, spin-polarised, light settings): 98 s on 4 vCPUs (Intel Xeon).", "HSE06 single point with band energies, with its SCF unconverged, 2 runs (16 atoms, 3×3×3 k-mesh, bands at 3 k-points, spin-polarised): 2.3 to 3.8 min each on 16 vCPUs (Intel Xeon).", "Together these used 3.5 vCPU-hours."]}}